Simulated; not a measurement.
{"film": "amorphous In–Ga oxide (In:Ga = 1:2)", "defect": "one H in an oxygen vacancy", "method": "Plane-wave PAW DFT in VASP 6.6.1, with the potentials In_d, Ga_d_GW, Zn, O and H, at 450 eV, in a periodic amorphous cell of about 72 metal atoms, made self-consistent at the one k-point (¼, ¼, ¼). Each run begins with a rough one in PBEsol, which in a charged cell gives a BRMIX warning, as it starts from neutral atoms. Every run is a single point at a structure that r²SCAN relaxed in our DFT code, in a cell that a learned potential had quenched. A defect's structure is a minimum from a search about one site. It needn't be the lowest there, nor its charge the stable one. The cell has one defect for about 100 O, and a uniform background cancels any charge. Its O are matched to the perfect film's by the least movement, which also names any vacant site, and a distance from the defect is from the nearest of that site and its H. r²SCAN and LAK are meta-GGAs, and HSE06 is a screened hybrid. A quadrupole coupling, as NMR sees it, is C_Q = eQV_zz/h, where V_zz is the largest principal value in size of the electric field gradient at the nucleus, with the atoms at rest and no spin. η is that tensor's asymmetry, from 0 to 1, and near 1 the sign of C_Q means little. Q is 2.85783 for ²H, −25.58 for ¹⁷O, 772 for ¹¹⁵In, 107 for ⁷¹Ga and 122 for ⁶⁷Zn, in mb (Pyykkö, Mol. Phys. 116, 1328, 2018), the last good to 8%. The cores are frozen, so their polarisation is left out. The atoms described are any H, any hydroxyl's O, the nearest metal to any H on metal and, where electrons are trapped, the nearby metal or pair of metals whose spheres gain most s electrons in r²SCAN. Beside an H, those must also match the metals that hold the electrons in our DFT code. If that leaves no O or no metal, the most changed one is added, which is that within 4 Å whose 1s level the defect moves most, up or down. In, Ga and Zn count as bonded to O within 2.65, 2.35 and 2.5 Å, and to H within 2.45, 2.2 and 2.25, and H to O within 1.3.", "film's_making": "The film is modelled by 8 cubic, periodic and stoichiometric cells of 180 atoms, with no surface and no hydrogen of their own. A learned potential cooled each from a melt, at 10 K/ps from 1,900 to 700 K, at no pressure. r²SCAN relaxed the cells to zero pressure, though a cube keeps a shear stress of about 1 GPa, and aged them: it put a vacancy (neutral, and +2) or a proton at each O, or a hydride beside each metal atom, relaxed, undid that and relaxed again, and kept any form that was over 0.04 eV lower with no O–O or metal–metal bond. A wider search can still find lower ones. A sputtered or ALD film isn't made so, and its structure may differ.", "known_errors": "Against PySCF's r²SCAN with all electrons in 11 small molecules, the gradients at In, Ga and Zn were on average 10 to 12% too small with the usual potentials, and 2 to 4% with semicore ones, which free the next s and p shells. With either they were about 4% too small at O, and 3% too large at H. In four cells of amorphous InGaZnO₄, semicore potentials raised In's by 10%, Ga's by 9% and Zn's by 4%. No value here is corrected for that. In five defects' cells with the usual potentials, a cutoff of 600 eV or four k-points moved an element's in r²SCAN by under 1% on average. No larger cell was tried, and no second code has repeated a film.", "lab_check": "Against seven measured couplings of Zn, Ga and O in crystalline oxides and hydroxides, r²SCAN's median miss was 20%, which misses our bar of 15%, LAK's 20% and HSE06's 18%. r²SCAN's were 20 to 26% too small at three Ga, 43% at the one Zn, and up to 17% too large at three O. With semicore potentials, which we tried afterwards, its median miss was 18%. We found none at In or H, or in a film.", "series": "Quadrupole couplings: single H atoms in oxygen vacancies in amorphous In–Ga oxide (In:Ga = 1:2)", "cell": {"name": "cell 4, site 93, from a later search", "atoms_with_no_defect": "In24 Ga48 O108", "side_Å": 13.1, "film's_density_g/cm³": 5.82}, "charge": "−1", "hydrogen_is": "H on metal", "metals_about_the_vacant_site_in_the_perfect_film": "InGa3", "atoms_within_4_Å_of_the_defect_or_described_below,_by_their_numbers_in_this_cell,_xyz_in_Å": "the vacant site: -0.23 -0.81 0.16; H 179: 0.00 0.00 0.00; Ga 54: -0.64 0.11 1.59; Ga 43: 0.91 -0.67 -1.33; O 141: 0.16 -2.42 -0.76; Ga 56: 0.64 -2.67 1.03; O 78: -0.18 -1.58 2.32; O 110: -2.35 -0.03 0.97; O 89: 2.37 0.43 -0.61; In 6: -2.27 -0.69 -1.31; O 106: 0.93 0.91 2.21; O 105: -1.37 2.14 -1.15; O 134: 0.22 0.19 -2.84; O 161: 2.30 -1.89 1.09; In 1: 2.87 0.34 1.48; Ga 55: -0.13 3.32 -0.30; Ga 35: -1.05 -3.43 -1.79; O 156: -0.69 3.03 1.45; Ga 33: -0.14 2.00 -2.85; O 155: 2.09 -1.60 -2.51; O 169: -2.76 -3.16 -1.03; O 93: 1.05 3.01 -1.83; O 76: -0.08 -4.33 1.31; O 75: -2.76 -3.09 1.74; Ga 53: 2.73 2.61 -0.77; O 132: -1.10 1.05 3.58; Ga 58: 0.05 2.45 3.05; Ga 40: -3.64 -0.40 2.19", "about_this_form": ["In r²SCAN this form's highest filled level lies over the conduction edge or within 0.3 eV of it, so in a larger cell the band may take its electrons.", "The perfect film here is a lower form of the cell, to which the search for this defect led.", "Its H is bonded as at charge +1, and metals nearby trap the two further electrons. Except in Ga-rich films with no In, such forms nearly always lie over their site's form at +1 in HSE06, even with the Fermi level at the conduction edge."], "nuclei": [{"nucleus": "²H of atom 179", "is": "an H on metal", "neighbours_(and_how_many_O_each_metal_has)": "Ga at 1.72 Å (4 O), Ga at 1.75 Å (4 O); nearest O at 2.48 and 2.54 Å", "C_Q_MHz": {"r²SCAN": 0.082, "LAK": 0.084, "HSE06": 0.086}, "η": {"r²SCAN": 0.04, "LAK": 0.04, "HSE06": 0.04}}, {"nucleus": "¹⁷O of atom 169", "is": "the most changed O within 4 Å", "neighbours_(and_how_many_O_each_metal_has)": "Ga at 1.84 Å (4 O), Ga at 1.89 Å (4 O), In at 2.35 Å (6 O), In at 2.54 Å (3 O)", "from_the_defect_Å": 3.66, "in_the_perfect_film": "Ga at 1.89 Å (4 O), Ga at 1.92 Å (4 O), In at 2.19 Å (5 O)", "moved_from_there_Å": 0.63, "in_the_perfect_film_in_r²SCAN": {"C_Q_MHz": 4.97, "η": 0.46}, "C_Q_MHz": {"r²SCAN": -4.61, "LAK": -4.51, "HSE06": -4.88}, "η": {"r²SCAN": 0.47, "LAK": 0.46, "HSE06": 0.53}}, {"nucleus": "⁷¹Ga of atom 54", "is": "the nearest metal to an H on metal", "neighbours": "O at 1.83, 1.87, 1.89 and 2.24 Å; H at 1.72 Å; nearest metal Ga at 2.85 Å", "from_the_defect_Å": 1.72, "in_the_perfect_film": "O at 1.85, 1.85, 1.89, 1.94 and 2.08 Å; nearest metal Ga at 2.79 Å", "moved_from_there_Å": 0.21, "in_the_perfect_film_in_r²SCAN": {"C_Q_MHz": -19.7, "η": 0.3}, "C_Q_MHz": {"r²SCAN": -29.0, "LAK": -29.1, "HSE06": -30.4}, "η": {"r²SCAN": 0.36, "LAK": 0.36, "HSE06": 0.34}}, {"nucleus": "¹¹⁵In of atom 6", "is": "a metal with a share of the trapped electrons", "neighbours": "O at 2.10, 2.38 and 2.54 Å; nearest metal Ga at 3.04 Å", "from_the_defect_Å": 2.52, "in_the_perfect_film": "O at 2.04, 2.13, 2.18, 2.18 and 2.19 Å; nearest metal Ga at 3.00 Å", "moved_from_there_Å": 0.46, "s_electrons_gained_in_r²SCAN": 0.4, "in_the_perfect_film_in_r²SCAN": {"C_Q_MHz": -252, "η": 0.62}, "C_Q_MHz": {"r²SCAN": -394, "LAK": -398, "HSE06": -415}, "η": {"r²SCAN": 0.34, "LAK": 0.34, "HSE06": 0.32}}], "other_atoms_within_4_Å": {"columns": "the atom (and its neighbours), its distance from the defect in Å, C_Q in MHz in the perfect film in r²SCAN, the same here in r²SCAN, LAK and HSE06, and η here in r²SCAN", "rows": ["Ga 43 (4 O and 1 H, was 5 O) 1.75 9.9 -8.9 -8.9 -8.6 0.66", "O 141 (Ga3) 1.90 4.46 5.57 5.23 5.89 0.37", "Ga 56 (4 O, was 5 O) 2.23 -14.0 20.4 20.4 21.1 0.79", "O 78 (In2Ga2) 2.29 1.72 2.39 2.25 2.48 0.85", "O 110 (InGa2) 2.40 5.05 5.27 4.94 5.47 0.60", "O 89 (In2Ga2, was In2Ga) 2.48 -3.82 -2.79 -2.68 -2.87 0.17", "O 106 (In2Ga2, was InGa2) 2.57 4.61 2.20 2.05 2.25 0.66", "O 105 (Ga3) 2.79 -4.51 -5.00 -4.79 -5.15 0.89", "O 134 (InGa2) 2.85 4.97 4.79 4.56 5.12 0.33", "O 161 (InGa2) 2.91 4.18 4.73 4.44 4.93 0.93", "In 1 (6 O) 3.25 -109 -170 -170 -179 0.20", "Ga 55 (5 O) 3.34 15.8 14.5 14.6 15.0 0.62", "Ga 35 (4 O) 3.37 14.1 -16.0 -16.1 -16.8 0.69", "O 156 (Ga3) 3.43 3.84 4.10 3.85 4.27 0.55", "Ga 33 (5 O) 3.48 18.4 19.6 20.0 20.3 0.58", "O 155 (InGa2, was In2Ga2) 3.63 -2.37 5.36 5.06 5.54 0.75", "O 93 (Ga3) 3.67 -3.55 -2.74 -2.58 -2.87 0.93", "O 76 (InGa2) 3.71 5.76 5.39 5.02 5.61 0.61", "O 75 (In3) 3.76 4.16 4.51 4.14 4.78 0.78", "Ga 53 (6 O, was 5 O) 3.86 16.4 14.1 14.2 14.5 0.87", "O 132 (InGa3, was Ga3) 3.89 3.26 3.22 3.03 3.37 0.69", "Ga 58 (5 O) 3.91 17.5 15.3 15.4 15.9 0.80", "Ga 40 (4 O) 3.99 -21.5 -21.9 -21.9 -22.9 0.79"]}, "run_times": ["r²SCAN ground state, with core levels and field gradients, in VASP, 2 runs (180 atoms): 741 to 844 s each on 16 vCPUs (AMD EPYC).", "LAK ground state, with core levels and field gradients, in VASP (180 atoms): 632 s on 16 vCPUs (Intel Xeon).", "HSE06 ground state, with core levels and field gradients, in VASP (180 atoms): 3,677 s on 16 vCPUs (AMD EPYC)."]}